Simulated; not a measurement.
{"formula": "K2SbB3O8", "space_group": "P2_1/c", "property": "relaxed structure and formation energy", "method": {"name": "r²SCAN", "program": "dft", "known_error": "On oxides and halides in our tests, it missed measured formation enthalpies by 0.07 eV per atom and volumes by 1% on average. Its competing phases and elements may have used any of our builds. Put on one zero, their energies agreed within 0.13 meV per atom in nine of ten, but about one magnetic run in fifty ended in another state."}, "notes": ["A learned potential took the relaxation's first steps, and DFT finished it. No distortion of lower symmetry was looked for, except any that an order of spins or orbitals brings, so the crystal may be unstable against one.", "The values with spin–orbit coupling rest on a further run, with no atom moved. All the others leave it out.", "The hull is built from a list of measured and predicted phases of these elements, in the same method. Most of those were relaxed by a learned potential and then loosely by DFT, which in a few left the potential's cell as it was.", "A label such as K1 counts that element's sites, in the structure's order.", "The formation energy is relative to bcc K, rhombohedral Sb, α-rhombohedral B and O₂ molecules.", "Our list of phases has no other structure of this formula, so none was compared.", "The gap in r²SCAN is typically 20 to 30% too narrow, by our tests."], "values": {"formation_energy_eV_per_atom": -2.319, "energy_above_hull_meV_per_atom": 0, "cohesive_energy_eV_per_atom": 5.57, "band_gap_eV": 4.6, "gap_is_direct": false, "least_direct_gap_eV": 4.66, "density_g_per_cm3": 3.42, "volume_Å3_per_atom": 12.5, "magnetic_order": "none", "formation_energy_with_spin_orbit_eV_per_atom": -2.316, "band_gap_with_spin_orbit_eV": 4.61, "least_direct_gap_with_spin_orbit_eV": 4.67, "dimensions_of_bonding": 3, "is_polar": false, "nearest_neighbours_Å": {"B–O": 1.36, "Sb–O": 1.94, "K–O": 2.62}, "neighbours": {"K1": "7 O at 2.62 to 3.16 Å [1 more O at 3.33 Å]", "K2": "8 O at 2.64 to 3.23 Å [1 more O at 3.48 Å]", "Sb": "6 O at 1.94 to 2.02 Å [SbO₆ octahedron, angles 87 to 94°]", "B1": "4 O (1 at 1.46, 1 at 1.47 and 2 at 1.48 Å)", "B2 and B3": "3 O at 1.36 to 1.39 Å", "O1": "2 B at 1.36 and 1.48 Å (130° apart) and 2 K at 2.64 and 3.16 Å", "O2 and O4": "1 B at 1.37 to 1.46 Å, 1 Sb at 1.94 to 2.00 Å (B–O–Sb 129 to 145°) and 1 K at 2.71 to 2.78 Å", "O3": "2 B at 1.37 and 1.48 Å (126° apart) and 2 K at 2.63 and 2.76 Å", "O5": "1 B at 1.39 Å, 1 Sb at 2.00 Å (B–O–Sb 124°) and 3 K (1 at 2.79, 1 at 2.84 and 1 at 3.23 Å)", "O6": "1 B at 1.47 Å, 1 Sb at 1.94 Å (B–O–Sb 127°) and 2 K at 2.62 and 2.95 Å", "O7 and O8": "1 B at 1.37 to 1.39 Å, 1 Sb at 2.01 to 2.02 Å (B–O–Sb 118 to 122°) and 2 K at 2.72 to 2.96 Å"}, "shortest_distances_of_other_pairs_Å": {"K–B": 3.15, "K–K": 3.48, "K–Sb": 3.77}, "lowest_mixture_of_other_formulas": [{"formula": "K2B4O7", "space_group": "P-1", "share_of_atoms": 0.557, "formation_energy_eV_per_atom": -2.569, "structure_is_from": "the Materials Project"}, {"formula": "K3Sb4O10(BO3)", "space_group": "P-1", "share_of_atoms": 0.3, "formation_energy_eV_per_atom": -1.852, "structure_is_from": "the Materials Project"}, {"formula": "KSbB2O6", "space_group": "Cc", "share_of_atoms": 0.143, "formation_energy_eV_per_atom": -2.215, "structure_is_from": "the Materials Project"}], "energy_above_that_mixture_meV_per_atom": -15}, "measured": ["Measured at an unlisted temperature: a = 5.901 Å, b = 11.088 Å, c = 10.950 Å and β = 103.22° (Yan et al., CrystEngComm, 2016; COD 7224083). The relaxed volume is 0.4% larger. In the measured cell, the relaxed fractional coordinates put every atom within 0.04 Å of its measured place.", "Measured: volume 12.45 Å³/atom (293 K, diffraction)."], "structure": {"cell": {"a": 5.909, "b": 11.09, "c": 10.973, "beta": 103.23}, "sites": [["K", "4e", 0.2015, 0.1006, 0.4073], ["K", "4e", 0.2512, 0.1039, 0.0165], ["Sb", "4e", 0.3684, 0.6758, 0.7161], ["B", "4e", 0.1005, 0.1585, 0.7068], ["B", "4e", 0.2404, 0.7356, 0.4424], ["B", "4e", 0.3257, 0.5354, 0.1966], ["O", "4e", 0.0114, 0.7418, 0.8948], ["O", "4e", 0.05, 0.6278, 0.7088], ["O", "4e", 0.1571, 0.0466, 0.646], ["O", "4e", 0.2687, 0.6542, 0.1732], ["O", "4e", 0.303, 0.6459, 0.532], ["O", "4e", 0.3111, 0.2157, 0.7818], ["O", "4e", 0.4176, 0.7085, 0.9002], ["O", "4e", 0.4567, 0.5, 0.7394]], "relaxed_in": "r²SCAN", "before_relaxation": {"source": "a measured one from the Crystallography Open Database", "space_group": "P2_1/c", "cell": {"a": 5.901, "b": 11.088, "c": 10.95, "beta": 103.22}, "sites": [["K", "4e", 0.2017, 0.1028, 0.4093], ["K", "4e", 0.2493, 0.1029, 0.0184], ["Sb", "4e", 0.3693, 0.6765, 0.7157], ["B", "4e", 0.0988, 0.1585, 0.7069], ["B", "4e", 0.242, 0.7364, 0.4434], ["B", "4e", 0.3287, 0.5349, 0.1976], ["O", "4e", 0.0122, 0.741, 0.8957], ["O", "4e", 0.0499, 0.6308, 0.7072], ["O", "4e", 0.1539, 0.0453, 0.6474], ["O", "4e", 0.2731, 0.6545, 0.1729], ["O", "4e", 0.3068, 0.6466, 0.5328], ["O", "4e", 0.3117, 0.216, 0.7814], ["O", "4e", 0.4187, 0.7082, 0.8991], ["O", "4e", 0.4559, 0.5016, 0.74]]}}, "notes_on_the_results": {"notes": ["Through its 6 O, Sb shares corners with 6 B. Through its 4 O, B1 shares corners with 2 Sb and 2 B (B–O–B 126 to 130°). Through their 3 O, B2 and B3 each share corners with 2 Sb and 1 B (B–O–B 126 to 130°). That count leaves out K.", "The relaxed crystal is itself among the listed phases, and the Materials Project or the COD lists a sample in its space group.", "No moments survive from a start with parallel spins.", "The band gap is indirect, from a point near k = (0.32, 0.01, −0.02) to Γ. The least direct gap lies at Γ. Here k is in the reciprocal axes of the conventional cell."]}, "run_times": {"relaxation_and_ground_state": ["The learned potential PET-MAD, first guess at the structure, which DFT may not use (56 atoms): 19 s on 4 vCPUs (AMD EPYC).", "r²SCAN single point, 3 runs (56 atoms): from 13 s (12 k-points) to 29 s (60 k-points) on 16 vCPUs (Intel Xeon), summing to 62 s.", "r²SCAN relaxation (56 atoms, 16 k-points, 6 steps): 37 s on 16 vCPUs (Intel Xeon).", "r²SCAN single point with band energies, 3 runs (56 atoms, 16 k-points): from 24 s (bands at 17 k-points) to 40 s (bands at 63 k-points) on 16 vCPUs (Intel Xeon), summing to 91 s.", "r²SCAN+SOC single point with band energies (56 atoms, 12 k-points, bands at 15 k-points): 49 s on 16 vCPUs (Intel Xeon).", "Together these used 65 vCPU-minutes."]}}